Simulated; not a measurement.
{"formula": "Cs(BF4)2", "space_group": "C2/m", "property": "band gap", "method": {"name": "HSE06, without phonons or spin–orbit coupling", "program": "dft", "known_error": "We have no test on such magnets, and in our tests on 44 magnetic insulators of 3d metals HSE06 missed the measured gap by 0.7 eV on average."}, "notes": ["Coordinates of k are in the reciprocal axes of the conventional cell.", "The remaining notes are on the crystal's structure and ground state.", "r²SCAN can choose the wrong magnetic order, or give one to a crystal that really has none."], "caution": "The crystal's structure or ground state is in some doubt; see the notes after the results.", "values": {"band_gap_eV": 2.66, "gap_type": "direct", "valence_top_at": "zone-boundary point k = (0.5, 0.5, −0.5)", "conduction_bottom_at": "zone-boundary point k = (0.5, 0.5, −0.5)", "least_direct_gap_eV": 2.66, "sizes_of_the_largest_moments_within_atomic_spheres_μB": {"F": 0.4}}, "structure": {"cell": {"a": 8.592, "b": 6.88, "c": 7.326, "beta": 123.37}, "sites": [["Cs", "2a", 0, 0, 0], ["B", "4i", 0.2524, 0, 0.7129], ["F", "4i", 0.2134, 0, 0.5043], ["F", "4i", 0.4638, 0, 0.8435], ["F", "8j", 0.199, 0.1656, 0.7675]], "relaxed_in": "r²SCAN", "starting_structure": "a calculated one from the Alexandria database"}, "ground_state": {"method": "r²SCAN", "program": "dft", "energy_above_hull_meV_per_atom": 38, "band_gap_eV": 1.11, "magnetic_order": "ferromagnetic", "kind_of_order_is_decided_in_this_method": false}, "notes_on_the_results": {"notes": ["Both edges belong to the minority spin.", "The conduction bands are as low at a point near k = (0.89, 0.06, −0.75), to within 0.01 eV.", "The remaining notes are on the crystal's structure and ground state.", "The magnetic order is undecided, since the lowest states are too close to rank with confidence."]}, "run_times": {"this_property": ["HSE06 single point with band energies (11 atoms, 36 k-points, bands at 6 k-points, spin-polarised): 30 s on 16 vCPUs (Intel Xeon)."]}}